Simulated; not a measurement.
{"formula": "Li2AcPO", "space_group": "Cmcm", "property": "Bader charges", "method": {"name": "r²SCAN, with Bader's analysis of the density", "program": "our DFT code", "known_error": "In our tests on over 100 crystals, our DFT code's and VASP's mean charges of an element differed by 0.01 e in the median, and by about 0.3 e at most, in perchlorates, where our DFT code's match a calculation with all the electrons."}, "notes": ["A Bader charge is not an oxidation state: in a salt it's usually smaller, and in an alloy it also counts how the atoms share the space.", "Our own script averages the atoms' charges, and gives any maximum of the density on a bond between two like atoms of a non-metal or metalloid to those atoms.", "The values leave out spin–orbit coupling."], "structure": {"cell": {"a": 3.916, "b": 11.324, "c": 7.237}, "sites": [["Li", "8f", 0, 0.1661, 0.0625], ["Ac", "4c", 0, 0.4482, 0.25], ["P", "4c", 0, 0.7261, 0.25], ["O", "4a", 0, 0, 0]], "relaxed_in": "r²SCAN", "starting_structure": "a calculated one from the Alexandria database"}, "values": {"mean_charges_e": {"Li": 0.85, "Ac": 2.0, "P": -2.15, "O": -1.55}, "mean_basin_volumes_Å3": {"Li": 3.2, "Ac": 23.5, "P": 34.6, "O": 15.8}}, "ground_state": {"method": "r²SCAN", "program": "our DFT code", "energy_above_hull_meV_per_atom": 22, "magnetic_order": "none"}, "notes_on_the_results": {"notes": ["The remaining notes are on the crystal's structure and ground state.", "At its size, the gap in r²SCAN is typically 20 to 40% too narrow, by our tests, and can be under half the real one."]}, "run_times": {"this_property": ["Our DFT code, r²SCAN single point with Bader charges (10 atoms, 240 k-points): 26 s on 4 vCPUs (Intel Xeon)."]}}